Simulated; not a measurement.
{"formula": "Ti2NbFe5B2", "space_group": "P4/mbm", "property": "magnetic ground state among collinear orders", "method": {"name": "r²SCAN", "program": "dft", "known_error": "On metals of V to Ni other than oxides and halides in our tests, it told rightly whether a magnet has a net moment or is an antiferromagnet in 82 of 96, made strong magnets' net moments 14% too large on average, and gave moments to 13 of 22 that have no magnetic order. Its competing phases and elements may have used any of our builds. Put on one zero, their energies agreed within 0.13 meV per atom in nine of ten, but about one magnetic run in fifty ended in another state."}, "notes": ["r²SCAN puts the magnetic metals Cr, Fe and Co too low in energy beside many of their compounds, so one that has been made can seem unstable, most of all where that element is among its competing phases."], "caution": "Some of these results are doubtful; see the notes after them.", "structure": {"cell": {"a": 8.67, "c": 2.903}, "sites": [["Ti", "4g", 0.174, 0.674, 0], ["Nb", "2a", 0, 0, 0], ["Fe", "2c", 0, 0.5, 0.5], ["Fe", "8j", 0.0705, 0.2212, 0.5], ["B", "4g", 0.3797, 0.8797, 0]], "relaxed_in": "r²SCAN", "starting_structure": "a calculated one from the Alexandria database"}, "values": {"magnetic_order": "none", "kind_of_order_is_decided_in_this_method": true, "net_moment_μB_per_formula_unit": 0.0}, "ground_state": {"method": "r²SCAN", "program": "dft", "energy_above_hull_meV_per_atom": 202}, "notes_on_the_results": {"notes": ["Weak moments appear on a coarse mesh of k-points, but not on the finest. That is from parallel spins. Another start keeps up to 1.21 μB on an atom in its final run, but isn't counted as lower."]}}